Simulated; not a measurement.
{"film": "NiSi2", "face": "NiSi₂(111)", "precursor": "Ni(PF3)4", "co_reactants": ["Si3H8"], "about": "A calculated cycle of thermal atomic layer deposition (ALD), in growth on one face of the film itself, so it says nothing of nucleation on another material. Its values are calculated, and use a measurement only where they say so. The precursor and the process may never have been tried, and volatility wasn't calculated. * marks an adsorbed species, (g) a gas and (s) a solid. Formulas show which atoms are joined, and no multiple bonds.", "caveat": "In rev-vdW-DF2's tests of this slab with Cl, CO and an adatom, a finer k-mesh than the energies' moved an energy of adsorption by up to 0.02 eV (2.5%), a wider cell (where the site was the same) by 0.009 eV (1.1%), and more held layers by 0.01 eV (1.2%), where the percentages are of those energies' mean size.", "series": ["Thermal ALD on NiSi₂(111) with Si3H8, in which the metal's precursor changes", "Thermal ALD on NiSi₂(111) from Ni(PF3)4, in which the co-reactant changes", "Thermal ALD from Ni(PF3)4 and Si3H8, in which the film or its face changes"], "conditions": "Ni(PF3)4 at 10 Pa for 2 s, then Si3H8 at 100 Pa for 10 s, each followed by 5 s in vacuum.", "method": {"slab": "The slab was cut from the crystal at rev-vdW-DF2's lattice (a = 5.437 Å), and is 10.9 Å thick, with its lowest 50% of atoms held and Si outermost. In rev-vdW-DF2 it had the lowest surface energy of 18 endings of 9 low-index faces that aren't polar, each in its smallest cell, at chemical potentials midway between those of the film's equilibria with its two neighbouring solids.", "dft": "Plane-wave PAW DFT in our DFT code. Each adsorbed fragment and each step was calculated alone on a slab about 11 to 14 Å wide. Learned potentials proposed poses and paths, and rev-vdW-DF2 gave the structures and the adsorbates' harmonic vibrations. r²SCAN+rVV10, optB88-vdW and RPBE are single points on those. optB88-vdW is close kin to rev-vdW-DF2, so their agreement shows little. RPBE has no dispersion, and can leave a molecule unbound on those structures, which acts as a false barrier to its landing, so its kinetics means little for bulky precursors.", "network": "The steps were listed by rule: the loss of each ligand, the scissions of small fragments, chosen transfers of H and of ligands, and the ways to volatile products. A step outside that list may be faster. A metal complex or silane that any of our cycles doses is taken only in the pose in which it lands, even where a step makes it on the face. Some have a form that is lower by 0.2 to about 2 eV, so such a step can be far too slow.", "rates": "Harmonic transition-state theory, on the adsorbates' own modes less a saddle's lowest, with those under 50 cm⁻¹ raised to that, and ideal gases with their full entropy. There's no tunnelling, and equivalent paths count once. Diffusion and a molecule's landing in its adsorbed state are assumed to have no barrier. An atom joins or leaves a solid, with no barrier, as a bare adatom. On a flat face a lone one usually lies well above the solid, so the last ligand may leave more easily at a real step or island. A metal atom can also do so with one of the face's O, as at a kink, and in a further run with one halogen. Either can give etching, which may or may not be real. Where DFT's layers of a compound film's own elements, or of Al or Zn, gather into islands, atoms also pass straight between those and the solids, which can speed etching as well as growth, though a step's values are a lone adatom's. Other atoms first have to leave theirs.", "simulation": "Our own mean-field rate equations, with 15 sites a nm² and nothing fitted to measurements, ran from the clean face for up to 100 cycles. Residues can go on building up for thousands, so even a growth that isn't marked as still changing may later fall, or stop. By-products never return, one with a metal, Si or B but no C or H leaves no faster than its vapour pressure in that functional allows (where it isn't also a reactant, and the calculated solids and 100 Pa of O2 can make it up; RPBE's is often many powers of ten above the others', and can give false etching), and the face keeps its structure. In a cycle, residues stay on top and block the face, and a solid that their chemical potentials favour is only noted. The precursor was also run by itself, on the steps that all its cycles on this face share, and once more with its metal's carbides, nitrides, oxides and phosphides free to grow and one atomic layer of the film within reach. Any carbon of its own can also become graphite, with no barrier, in a third such run, and in no other. In those three its own O, and its N except on a nitride, are crowded as its other fragments are. No other solid has a surface of its own, so the model can miss the growth of an oxide that ends a real window. The cycles ended sooner only where they repeated exactly, or were very slow to integrate. Any others are marked as still changing if their deposit varied by over 5% plus 0.005 atoms a nm² in the last 30, unless they swing. A swing's mean can depend on the time steps. The metal and each calculated compound of the film's two elements can grow, with no barrier to nucleation or to mixing, though a bare metal atom reaches a compound only through its pure solid, and one atomic layer of the earlier film can react in each cycle, or in the whole of a reactant's run by itself. Many windows rest on that depth. Si or B that nothing takes up stays adsorbed, so its dose limits itself by assumption. Bare foreign adatoms that are under 1e-20 a site name no solid, unless the face also holds islands of them, or bare carbon chains.", "crowding": "A fragment's binding weakens as in DFT's layers of it, or of one with the same two or more atoms other than H, and steeply beyond the densest, which a small cell can make too sharp for a large ligand. Any other, and NH3, is raised by the layer's spreading pressure times its van der Waals footprint, and if it's volatile by at most its binding. Any attraction in DFT's layers is left out, unless single atoms gather into islands. A gas with a calculated vapour pressure counts as volatile above 1e-4 Pa, a sharp switch that can itself start or stop the growth. Only this cycle's own layers lend their curves, so another cycle on this face may crowd the same fragment differently. A molecule that may lie on top of the layer takes almost no room, so one that evaporates slowly can pile up past a layer. A metal complex's saddle is raised as its reactants are, and any other by the mean of its two sides. There are no hydrogen bonds between unlike species, so NH3 and H2O are hindered too much. In 5678 of our rev-vdW-DF2 calculations of a fragment or a saddle in a layer of another, made after this rule was chosen, the mean rise was 0.52 eV, and 0.80 eV by this rule, whose mean error was 0.50 eV (77% of the rises' mean size). 40% of those layers were of O, CO, Cl or F, and 75% on pure metals. A full layer can jam, since a step's products need their whole size in it, which can give a false lack of growth. Growth can be very sensitive to those sizes: making one residue 7% smaller cut one cycle's a hundredfold, and giving fragments that differ only in H their own sizes, in place of one, moved some onsets by over 200 K, in several functionals alike. The model also assumes that H crowds only H, that bare metal atoms crowd only each other, that a co-reactant's own O, N, halogen, Si, B, Al or Zn species crowd only each other (but for O beside a halide or oxide precursor), and that all the rest crowd each other. In DFT's layers those groups do crowd each other. The assumption stands in for a real layer's defects and for reactions on top of it, so the groups' amounts can add up to more than a real face holds. One further run has a single group."}, "checks_against_measurements": ["This model missed our pass mark against published processes (70% of each outcome right, and temperatures within 50 K, better than guessing their median and 75% in order). So did an earlier version, whose cases guided its changes. It ran at its own doses, on flat faces, and is fitted to no case, but wasn't built blind to any. Growth counted, self-limited or not, at any temperature that the paper tried, unless one foreign solid stayed favoured. The figures are rev-vdW-DF2's. Its new cases are too few for a pass. Of 6 processes that grew the metal, it grew it in 3, but all of those are just old cases with one more dose. In 6 that grew an oxide or a nitride, it grew no metal, but nothing else either. For 7 precursors, its temperatures of decomposition were a mean 219 K from the published ones (42% of the absolute temperature; +162 K with its sign), or 120 K (23%; +40 K) if their carbon can become graphite, against 85 K for guessing their median. Many of the published ones are only upper bounds, and one is disputed. On the old cases, which are no test of the changes, it grew the metal in 19 of the 24 that did (RPBE in 4, and rev-vdW-DF2 in 2 if every adsorbate crowds every other), and wrongly in 3 of the 11 that didn't. It was off by 78 K (16%; +58 K) in 18 lowest reported temperatures of growth, against 47 K for guessing, and by 267 K (50%; +255 K) in 8 of decomposition, or 126 K (24%; +37 K) with graphite, against 86 K. Temperatures outside 50 to 650 °C count as those ends, and without graphite 9 of the 15 precursors didn't decompose below 650 °C. Most of the processes that grew the metal burn the ligands of Ru, Rh or Ir, and none confirms the model's growth from a chloride, or of a silicide or an aluminide.", "Against the tabulated enthalpies of 26 whole reactions of 12 precursors (halides, carbonyls and RuO₄), for each molecule of precursor, the mean absolute error was 1.57 eV (47% of the mean size) in rev-vdW-DF2, 1.59 (47%) in r²SCAN+rVV10, 1.94 (57%) in optB88-vdW and 1.76 (52%) in RPBE. Every one was too far uphill in every method, so the methods' spread doesn't show this error. VASP repeated three of them in all but RPBE, and was a further 0.05 to 0.36 eV uphill (2% to 13% of the error). In rev-vdW-DF2, 93 differences between them of over 0.3 eV (5.1 on average) were 15% off, and 95% had the right sign. So rev-vdW-DF2 missed our pass mark (0.5 eV and 15%). For 3 that burn two precursors' ligands, the mean absolute error was 5.53 eV (8.9% of the mean size) in rev-vdW-DF2, 4.46 (7.1%) in r²SCAN+rVV10, 5.67 (9.1%) in optB88-vdW and 4.88 (7.8%) in RPBE. So rev-vdW-DF2 missed our pass mark (the same).", "Against 15 barriers of small molecules on Ru, Rh, Ir and NiAl, derived from measurements (three are those of functionals that match molecular beams, one of them RPBE), the mean absolute error was 0.41 eV (46% of the mean size) in rev-vdW-DF2, 0.50 (55%) in r²SCAN+rVV10, 0.35 (39%) in optB88-vdW and 0.16 (18%) in RPBE. On average rev-vdW-DF2 put the 7 from the gas 0.56 eV (77%) too low, the 5 splittings on the surface 0.29 eV (31%) too low and the 3 recombinations 0.28 eV (22%) too high. In rev-vdW-DF2, 29 differences between them of over 0.2 eV (0.87 on average) were 58% off, and 86% had the right sign. So rev-vdW-DF2 missed our pass mark (0.2 eV and 25%, with differences under 50% off and 85% right in sign). RPBE met it. Trends between faces are barely tested. No measured case had a halogen, a precursor or a large ligand, or was on Mo or a silicide.", "Against 9 binding energies of H, O and small molecules on Ru, Rh and Ir, derived from measurements, the mean absolute error was 0.33 eV (29% of the mean size) in rev-vdW-DF2, 0.49 (43%) in r²SCAN+rVV10, 0.33 (29%) in optB88-vdW and 0.29 (25%) in RPBE. In rev-vdW-DF2, all of them were too strong. RPBE's error is mostly that of NH₃ and two alkanes, which it binds too weakly or not at all. In rev-vdW-DF2, 7 differences between them of over 0.2 eV (0.61 on average) were 25% off, and 100% had the right sign. So rev-vdW-DF2 missed our pass mark (0.2 eV and 25%, with differences under 50% off and 85% right in sign). Trends between faces are barely tested. No measured case had a halogen, a precursor or a large ligand, or was on Mo or a compound."], "this_network": {"fragments": 38, "steps": {"with a saddle": 40, "with no saddle on their lowest proposed path": 1, "with an estimated top": 1, "dropped, since a fragment of theirs falls apart by itself": 1}, "layers": 9}, "how_steps_are_given": "Each functional's list is the reaction energy and the barrier (electronic, in eV), and log10 of the rate constant per second at 200, 300 and 400 °C. All are for the bare face, and count from reactants that lie apart, so crowding changes them. A rate is the constant times each reactant's coverage, and a landing's is for one site at its dose's pressure. The bonds and the prefactor are rev-vdW-DF2's, and the prefactor goes with the electronic barrier at 300 °C. The lists of fastest steps rank only scissions, chosen transfers and desorption, and not additions or most other reverse steps, which may be faster.", "cycle": {"simulation": "rev-vdW-DF2's at 400 °C", "outcome": "no growth of NiSi2", "route": "A closed route for one unit of film, which doesn't run at any useful rate. It's pieced together from the commonest steps in any of that simulation's cycles, with a preference for taking up a co-reactant and for ordinary by-products.", "net": {"reaction": "Ni(PF3)4(g) + 2/3 Si3H8(g) → NiSi2(s) + 4 PF3(g) + 8/3 H2(g)", "electronic energy, and free energy at 200, 300 and 400 °C with each gas at 1 bar, in eV": {"rev-vdW-DF2": [0.37, -3.17, -3.82, -4.48], "r²SCAN+rVV10": [1.09, -2.45, -3.1, -3.75], "optB88-vdW": [0.65, -2.89, -3.54, -4.2], "RPBE": [0.36, -3.17, -3.83, -4.48]}, "agreement": "The functionals agree on the sign at 300 °C, where they differ by up to 0.73 eV, or 20% of its mean size.", "by_other_methods": {"about": "Enthalpy at 298 K, partly from measurement. The gases and the solid's free atoms are in each method, in Gaussians, with rev-vdW-DF2's vibrations. The atoms condense by their elements' measured enthalpies of sublimation (CRC Handbook, 2000), and a compound forms from its elements in rev-vdW-DF2. It has no spin–orbit coupling, whose lowering of a heavy atom would put deposition further downhill. No rate or simulation uses it. Against the tabulated enthalpies of 12 reductions of gaseous halides and oxides by H₂, the mean absolute error was 0.46 eV (20% of the mean size) in ωB97M-V, 0.55 (23%) in ωB97M(2) and 0.35 (15%) in CCSD(T). So ωB97M-V missed our pass mark (0.5 eV and 15%). On the 26 reactions by which the slabs' methods were checked, the mean absolute error was 0.72 eV (21% of the mean size) in ωB97M-V, 0.85 (25%) in ωB97M(2) and 0.32 (9.4%) in CCSD(T). On the 3 that burn ligands, the mean absolute error was 1.68 eV (2.7% of the mean size) in ωB97M-V, 1.68 (2.7%) in ωB97M(2) and 0.32 (2.1%) in CCSD(T) (on the 1 that gave a value). No scored case had Rh or Ir. The double hybrid ωB97M(2) can break down on Ni and Co complexes: it gives 4.0 eV for Ni(CO)4 → Ni + 4 CO, over twice CCSD(T)'s 1.9. No scored case had Co.", "enthalpy_at_25_°C_eV": {"CCSD(T)": 0.08, "ωB97M-V": -0.55, "ωB97M(2)": 2.09}}}, "doses": [{"dose": "Ni(PF3)4", "sum": "Ni(PF3)4(g) + 2 Si* → NiSi2(s) + 4 PF3(g)", "steps": [{"step": "Ni(PF3)4(g) → Ni(PF3)4*", "rev-vdW-DF2": [-0.49, 0.0, 3.6, 3.5, 3.0], "r²SCAN+rVV10": [-0.58, 0.0, 3.6, 3.6, 3.5], "optB88-vdW": [-0.68, 0.0, 3.6, 3.6, 3.5], "RPBE": [0.24, 0.24, -3.7, -3.0, -2.4]}, {"step": "Ni(PF3)4* → Ni(PF3)3* + PF3*", "note": "Its top isn't a converged saddle, but is held where a learned potential's was.", "rev-vdW-DF2": [-0.12, 1.3, -0.7, 1.7, 3.4], "r²SCAN+rVV10": [0.0, 1.5, -2.8, 0.0, 1.9], "optB88-vdW": [-0.1, 1.22, 0.2, 2.5, 4.0], "RPBE": [0.61, 1.7, -4.9, -1.8, 0.4], "log10_prefactor": 13.2}, {"step": "Ni(PF3)3* → Ni(PF3)2* + PF3*", "rev-vdW-DF2": [-0.01, 0.12, 11.3, 11.5, 11.7], "r²SCAN+rVV10": [0.16, 0.16, 11.2, 11.4, 11.6], "optB88-vdW": [-0.01, 0.11, 11.4, 11.6, 11.8], "RPBE": [-0.19, 0.19, 10.6, 10.9, 11.1], "bonds_at_the_saddle": "Ni–P 2.72 Å", "log10_prefactor": 12.6}, {"step": "Ni(PF3)2* → Ni(PF3)* + PF3*", "rev-vdW-DF2": [-0.03, 0.96, 2.5, 4.3, 5.5], "r²SCAN+rVV10": [0.11, 0.94, 2.7, 4.4, 5.6], "optB88-vdW": [0.02, 1.04, 1.6, 3.6, 4.9], "RPBE": [-0.13, 1.06, 1.5, 3.4, 4.8], "bonds_at_the_saddle": "Ni–P 2.41 Å", "log10_prefactor": 12.7}, {"step": "Ni(PF3)* → Ni* + PF3*", "rev-vdW-DF2": [1.06, 1.18, 1.4, 3.5, 5.1], "r²SCAN+rVV10": [1.3, 1.42, -1.2, 1.4, 3.3], "optB88-vdW": [1.0, 1.12, 2.0, 4.1, 5.5], "RPBE": [1.09, 1.09, 2.6, 4.7, 6.1], "bonds_at_the_saddle": "Ni–P 3.63 Å", "log10_prefactor": 13.9}, {"step": "PF3* → PF3(g)", "times": "4", "rev-vdW-DF2": [0.3, 0.3, 12.9, 13.1, 13.1], "r²SCAN+rVV10": [0.34, 0.34, 12.5, 12.9, 13.1], "optB88-vdW": [0.36, 0.36, 12.3, 12.7, 13.0], "RPBE": [-0.14, 0.0, 13.0, 13.1, 13.1], "log10_prefactor": 15.8}, {"step": "Ni* → Ni(s)", "reaction_energy_eV": {"rev-vdW-DF2": 0.28, "r²SCAN+rVV10": 0.28, "optB88-vdW": 0.23, "RPBE": 0.4}}, {"step": "1/2 Ni(s) + Si* → 1/2 NiSi2(s)", "times": "2", "reaction_energy_eV": {"rev-vdW-DF2": -0.59, "r²SCAN+rVV10": -0.73, "optB88-vdW": -0.47, "RPBE": -0.49}}]}, {"dose": "Si3H8", "sum": "2/3 Si3H8(g) → 8/3 H2(g) + 2 Si*", "steps": [{"step": "Si3H8(g) → Si3H8*", "times": "2/3", "rev-vdW-DF2": [-0.53, 0.0, 4.9, 4.9, 4.8], "r²SCAN+rVV10": [-0.51, 0.0, 4.9, 4.9, 4.8], "optB88-vdW": [-0.64, 0.0, 4.9, 4.9, 4.8], "RPBE": [0.29, 0.29, -2.3, -1.5, -1.0]}, {"step": "Si3H8* → SiH3SiHSiH3* + H*", "times": "2/3", "rev-vdW-DF2": [-0.76, 0.5, 7.9, 8.7, 9.3], "r²SCAN+rVV10": [-0.99, 0.52, 7.7, 8.5, 9.1], "optB88-vdW": [-0.74, 0.55, 7.4, 8.3, 8.9], "RPBE": [-0.73, 0.6, 6.8, 7.8, 8.5], "bonds_at_the_saddle": "Si–H 1.73 Å", "log10_prefactor": 13.1}, {"step": "SiH3SiHSiH3* → SiH3SiH* + SiH3*", "times": "2/3", "rev-vdW-DF2": [-0.3, 0.5, 6.7, 7.6, 8.2], "r²SCAN+rVV10": [-0.39, 0.56, 6.1, 7.1, 7.8], "optB88-vdW": [-0.22, 0.62, 5.4, 6.6, 7.3], "RPBE": [-0.21, 0.68, 4.7, 6.0, 6.9], "bonds_at_the_saddle": "Si–Si 2.51 Å", "log10_prefactor": 12.0}, {"step": "SiH3SiH* → SiH3* + SiH*", "times": "2/3", "rev-vdW-DF2": [-0.28, 0.31, 9.7, 10.2, 10.6], "r²SCAN+rVV10": [-0.32, 0.31, 9.7, 10.2, 10.6], "optB88-vdW": [-0.3, 0.33, 9.4, 10.0, 10.4], "RPBE": [-0.22, 0.33, 9.4, 10.0, 10.4], "bonds_at_the_saddle": "Si–Si 2.67 Å", "log10_prefactor": 12.9}, {"step": "SiH3* → SiH2* + H*", "times": "4/3", "rev-vdW-DF2": [0.04, 0.74, 4.7, 6.0, 6.9], "r²SCAN+rVV10": [-0.04, 0.82, 3.8, 5.2, 6.3], "optB88-vdW": [0.12, 0.84, 3.6, 5.1, 6.1], "RPBE": [0.11, 0.83, 3.7, 5.1, 6.2], "bonds_at_the_saddle": "Si–H 1.59 Å", "log10_prefactor": 12.5}, {"step": "SiH2* → SiH* + H*", "times": "4/3", "rev-vdW-DF2": [-0.1, 0.39, 9.5, 10.1, 10.5], "r²SCAN+rVV10": [-0.14, 0.42, 9.1, 9.8, 10.3], "optB88-vdW": [-0.12, 0.42, 9.2, 9.9, 10.3], "RPBE": [-0.13, 0.37, 9.7, 10.3, 10.7], "bonds_at_the_saddle": "Si–H 1.98 Å", "log10_prefactor": 13.5}, {"step": "SiH* → Si* + H*", "times": "2", "note": "Its lowest proposed path only rose, with no saddle, so the barrier is a lower bound for that path.", "rev-vdW-DF2": [-0.28, 0.14, 11.8, 12.0, 12.2], "r²SCAN+rVV10": [-0.3, 0.19, 11.3, 11.6, 11.8], "optB88-vdW": [-0.32, 0.14, 11.8, 12.0, 12.2], "RPBE": [-0.33, 0.14, 11.8, 12.0, 12.1], "log10_prefactor": 13.2}, {"step": "2 H* → H2*", "times": "8/3", "rev-vdW-DF2": [0.52, 1.32, 0.0, 2.3, 3.9], "r²SCAN+rVV10": [0.79, 1.58, -2.8, 0.0, 1.9], "optB88-vdW": [0.54, 1.36, -0.5, 1.9, 3.5], "RPBE": [0.45, 1.36, -0.5, 1.9, 3.5], "bonds_at_the_saddle": "H–H 1.08 Å", "log10_prefactor": 13.9}, {"step": "H2* → H2(g)", "times": "8/3", "rev-vdW-DF2": [0.05, 0.05, 11.3, 11.2, 11.1], "r²SCAN+rVV10": [0.04, 0.04, 11.4, 11.3, 11.2], "optB88-vdW": [0.06, 0.06, 11.1, 11.1, 11.0], "RPBE": [-0.02, 0.0, 12.0, 11.8, 11.6], "log10_prefactor": 11.6}]}]}, "competing_reactions": {"fastest_steps_of_each_reactant_and_ligand": {"Ni(PF3)4*": [{"step": "Ni(PF3)4* → Ni(PF3)4(g)", "rev-vdW-DF2": [0.49, 0.49, 12.5, 13.1, 13.1], "r²SCAN+rVV10": [0.58, 0.58, 11.6, 12.4, 13.0], "optB88-vdW": [0.68, 0.68, 10.4, 11.5, 12.2], "RPBE": [-0.24, 0.0, 13.0, 13.1, 13.1], "log10_prefactor": 17.4}, {"step": "Ni(PF3)4* → Ni(PF3)3* + PF3*", "values": "as above"}], "Si3H8*": [{"step": "Si3H8* → Si3H8(g)", "rev-vdW-DF2": [0.53, 0.53, 11.4, 12.2, 12.8], "r²SCAN+rVV10": [0.51, 0.51, 11.7, 12.4, 12.9], "optB88-vdW": [0.64, 0.64, 10.3, 11.3, 12.0], "RPBE": [-0.29, 0.0, 13.0, 13.1, 13.1], "log10_prefactor": 16.9}, {"step": "Si3H8* → SiH3SiHSiH3* + H*", "values": "as above"}, {"step": "Si3H8* → SiH3SiH2SiH2* + H*", "rev-vdW-DF2": [-0.71, 0.74, 4.8, 6.1, 7.0], "r²SCAN+rVV10": [-0.94, 0.71, 5.2, 6.4, 7.3], "optB88-vdW": [-0.7, 0.82, 4.0, 5.4, 6.4], "RPBE": [-0.65, 0.87, 3.5, 5.0, 6.0], "bonds_at_the_saddle": "Si–H 1.70 Å", "log10_prefactor": 12.6}], "PF3*": [{"step": "PF3* → PF3(g)", "values": "as above"}, {"step": "PF3* → PF2* + F*", "rev-vdW-DF2": [-0.93, 0.73, 4.8, 6.1, 7.1], "r²SCAN+rVV10": [-1.08, 0.81, 3.9, 5.4, 6.5], "optB88-vdW": [-0.98, 0.77, 4.4, 5.8, 6.8], "RPBE": [-0.94, 0.86, 3.4, 4.9, 6.1], "bonds_at_the_saddle": "P–F 1.94 Å", "log10_prefactor": 12.5}]}, "the_precursor_alone": {"about": "One dose and purge of the precursor on the clean face at 400 °C, in rev-vdW-DF2's simulation.", "gases_given_off_less_taken_up_per_nm2": {}, "left_on_each_nm2": {"Si*": 1.6}}, "by_thermodynamics": {"about": "Each reactant's most favourable overall reaction by itself or with the film, whatever its rate, among the calculated solids and this network's gases, by rev-vdW-DF2's free energy at 300 °C.", "Ni(PF3)4": {"reaction": "8 NiSi2(s) + Ni(PF3)4(g) → 9 NiSi(s) + 4 SiP(s) + 3 SiF4(g)", "electronic energy, and free energy at 200, 300 and 400 °C with each gas at 1 bar, in eV": {"rev-vdW-DF2": [-10.32, -11.58, -11.81, -12.04], "r²SCAN+rVV10": [-9.83, -11.09, -11.32, -11.55], "optB88-vdW": [-11.24, -12.51, -12.74, -12.97], "RPBE": [-9.81, -11.08, -11.31, -11.54]}, "agreement": "The functionals agree on the sign at 300 °C, where they differ by up to 1.43 eV, or 12% of its mean size."}, "Si3H8": {"reaction": "Si3H8(g) → 3 Si(s) + 4 H2(g)", "electronic energy, and free energy at 200, 300 and 400 °C with each gas at 1 bar, in eV": {"rev-vdW-DF2": [-0.87, -2.29, -2.55, -2.82], "r²SCAN+rVV10": [-0.72, -2.15, -2.41, -2.68], "optB88-vdW": [-0.78, -2.2, -2.47, -2.74], "RPBE": [-0.21, -1.63, -1.89, -2.16]}, "agreement": "The functionals agree on the sign at 300 °C, where they differ by up to 0.66 eV, or 28% of its mean size."}}, "decomposition_in_the_gas": {"method": "Single points in Gaussian bases in our DFT code, on PBE0-D3(BJ) structures, for the single steps that a search with the learned potential OrbMol-v2 found likeliest. Saddles have transition-state theory's rates, and bonds that break without one a ceiling, from rejoining at every collision. The rates are for 10 Pa of the vapour in 100 Pa of N2, and are forward ones alone, so less is lost where the products rejoin. Surfaces, chains and routes of several steps aren't counted, and can be far faster. Against 5 measured rates of silanes' and aluminium alkyls' eliminations at high pressure, the rates were off by a mean factor of 18.1 in ωB97M-V, 19.8 in PBE0-D3(BJ) and 86.0 in r²SCAN-D4. As free-energy barriers, in ωB97M-V, 8 differences between them of over 0.2 eV (0.68 on average) were 29% off, and 100% had the right sign. So ωB97M-V missed our pass mark (tenfold, with differences under 50% off and 85% right in sign). No transition metal's rate was checked, nor the slowing at low pressure. These rates aren't in the simulation.", "Ni(PF3)4": {"fastest_at_400_°C": "Ni(PF3)4 → Ni(PF3)3 + PF3", "log10 of a ceiling on the calculated channels' forward rate per second at 200, 300 and 400 °C": {"ωB97M-V": [4.4, 6.3, 6.7], "PBE0-D3(BJ)": [3.4, 6.0, 6.6], "r²SCAN-D4": [0.8, 4.1, 6.1], "ωB97M(2)": [-0.8, 2.8, 5.3], "CCSD(T)": [2.4, 5.4, 6.5]}}, "Si3H8": {"fastest_at_400_°C": "Si3H8 → SiH3SiH + SiH4", "log10 of a ceiling on the calculated channels' forward rate per second at 200, 300 and 400 °C": {"ωB97M-V": [-6.4, -2.3, 0.6], "PBE0-D3(BJ)": [-8.8, -4.2, -1.2], "r²SCAN-D4": [-8.9, -4.2, -1.1], "ωB97M(2)": [-6.9, -2.7, 0.2], "CCSD(T)": [-7.0, -2.7, 0.2]}}}}, "simulated_growth": {"about": "Simulated every 25 °C. Growth is the metal's atoms a nm² in the last cycle, and counts from 0.15. It's unlimited, as in chemical vapour deposition, if it's over 30 or if a dose of the precursor by itself still deposits over a quarter as much after 200 to 1,900 s of it, on the shared steps, which lack any traps or routes that this cycle's add. That deposit may then still be changing, by tenfold or more. What one reactant deposits otherwise is named at about that share, and etching is a net loss of the metal. Such rates assume an endless supply of gas. Self-limited growth needn't be saturated, since the cycle may clear the residues that stop a reactant by itself. A window is where growth is self-limited, the metal's share of the deposit is within 9 at.% of the film's, the precursor doesn't go on depositing with its residues, and no foreign solid is named. One is named only if it's favoured at the end of every dose (in unlimited growth, of the precursor's), among the elements and the incomplete set of compounds, nearly all binary, that were calculated. The face also has to hold over one atom a nm² of each of its foreign elements, even if only in whole ligands, so a solid may be favoured within a window too. Of several, the one that gains most for each of its atoms is named, though another may be more stable. All four functionals put every checked deposition from a halide, a carbonyl or RuO4 too far uphill, by about half of its enthalpy's mean size, so a lack of growth, or etching, may be false even where they agree.", "rev-vdW-DF2": {"outcomes": {"50 to 650 °C": "no growth of NiSi2"}, "°C": [100, 150, 200, 250, 300, 350, 400], "Ni in a cycle": [0, 0, 0, 0, 0, 0, 0], "Si in a cycle": [0, 0, 0, 0, 0, 0, 0], "Ni from the precursor alone": [0, 0, 0, 0, 0, 0, 0], "at_400_°C_where_the_cycles_give_no_growth": {"left_on_each_nm2": {"Si*": 16}, "most_limiting_step": "Ni(PF3)4* → Ni(PF3)3* + PF3*, in the dose and purge of Ni(PF3)4. Its barrier on the bare face is 1.30 eV. Made ten times faster both ways, it raises the growth a few cycles later from 5.6e-06 to 5.6e-05, the most of 11 tried that pile up no residue. Over the last 20 of 200 more cycles the mean growth is 5.6e-05 with that haste, and 5.6e-06 without."}}, "r²SCAN+rVV10": {"outcomes": {"50 to 650 °C": "no growth of NiSi2"}, "°C": [100, 150, 200, 250, 300, 350, 400], "Ni in a cycle": [0, 0, 0, 0, 0, 0, 0], "Si in a cycle": [0, 0, 0, 0, 0, 0, 0], "Ni from the precursor alone": [0, 0, 0, 0, 0, 0, 0], "at_400_°C_where_the_cycles_give_no_growth": {"left_on_each_nm2": {"Si*": 16}, "most_limiting_step": "Ni(PF3)4* → Ni(PF3)3* + PF3*, in the dose and purge of Ni(PF3)4. Its barrier on the bare face is 1.50 eV. Made ten times faster both ways, it raises the growth a few cycles later from 8.2e-07 to 8.2e-06, the most of 14 tried that pile up no residue. Over the last 20 of 200 more cycles the mean growth is 8.2e-06 with that haste, and 8.2e-07 without."}}, "optB88-vdW": {"outcomes": {"50 to 650 °C": "no growth of NiSi2"}, "°C": [100, 150, 200, 250, 300, 350, 400], "Ni in a cycle": [0, 0, 0, 0, 0, 0, 0], "Si in a cycle": [0, 0, 0, 0, 0, 0, 0], "Ni from the precursor alone": [0, 0, 0, 0, 0, 0, 0], "at_400_°C_where_the_cycles_give_no_growth": {"left_on_each_nm2": {"Si*": 16}, "most_limiting_step": "Ni(PF3)4* → Ni(PF3)3* + PF3*, in the dose and purge of Ni(PF3)4. Its barrier on the bare face is 1.22 eV. Made ten times faster both ways, it raises the growth a few cycles later from 0.00069 to 0.0069, the most of 11 tried that pile up no residue. Over the last 20 of 200 more cycles the mean growth is 0.0069 with that haste, and 0.00069 without."}}, "RPBE": {"outcomes": {"50 to 650 °C": "no growth of NiSi2"}, "°C": [100, 150, 200, 250, 300, 350, 400], "Ni in a cycle": [0, 0, 0, 0, 0, 0, 0], "Si in a cycle": [0, 0, 0, 0, 0, 0, 0], "Ni from the precursor alone": [0, 0, 0, 0, 0, 0, 0], "at_400_°C_where_the_cycles_give_no_growth": {"left_on_each_nm2": {"Si*": 1.5}, "most_limiting_step": "Si3H8* → SiH3SiHSiH3* + H*, in the dose and purge of Si3H8. Its barrier on the bare face is 0.60 eV. Made ten times faster both ways, it raises the growth a few cycles later from 5.3e-08 to 5.4e-07, the most of 9 tried that pile up no residue. Over the last 20 of 200 more cycles the mean growth is 7.1e-07 with that haste, and 5.5e-08 without."}}, "rev-vdW-DF2, if every adsorbate crowds every other": {"50 to 650 °C": "no growth of NiSi2"}}, "one_simulated_cycle": {"about": "Cycle 100 of rev-vdW-DF2's simulation at 400 °C, on each nm². Only the largest amounts are given.", "doses": [{"dose": "Ni(PF3)4", "gases_given_off_less_taken_up": {}, "left_after_its_purge": {"Si*": 16}, "change_in_solids": {}}, {"dose": "Si3H8", "gases_given_off_less_taken_up": {}, "left_after_its_purge": {"Si*": 16}, "change_in_solids": {}}]}, "simulated_window_up_to_400_°C": {"rev-vdW-DF2": "none", "r²SCAN+rVV10": "none", "optB88-vdW": "none", "RPBE": "none", "agreement": "No functional has one.", "rev-vdW-DF2, if every adsorbate crowds every other": "none"}}